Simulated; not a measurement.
{"formula": "ScAgPo2", "space_group": "P-3m1", "property": "phonon spectrum", "method": {"name": "harmonic phonons by finite displacements in r²SCAN+rVV10", "program": "The DFT code for the forces and phonopy 4.13 for the interpolation, with our own scripts for the force constants and sums", "known_error": "In our tests of r²SCAN on insulators without moments, the highest optical frequency at Γ, without any longitudinal shift, was typically 1.3% from the measured one (91 crystals) and the entropy at 298 K 1.2% (62), with nine in ten within about 6 and 4%, but one soft polar mode was 30% too low."}, "notes": ["The force constants are from frozen waves at 4 distinct wavevectors, on a superlattice that is at least 8 Å across.", "The LO–TO splitting is from Born charges and ε∞ found by perturbation theory with r²SCAN.", "The optical frequencies at Γ are without the shift of the longitudinal modes.", "On a superlattice under 10 Å across the displacements may be off by 5% or more, since it has few of the long waves on which they rest.", "The sums over the modes are given whether or not the crystal survives to each temperature, and leave out anharmonicity and thermal expansion.", "An instability between the calculated wavevectors could be missed, as could a weak one to a uniform strain.", "The Debye temperature is that of a Debye spectrum with the same mean frequency, and can lie far from the usual one, which rests on the sound waves.", "The dispersion's lines are in the reciprocal axes of the conventional cell, and run from Γ up to the wave that doubles the primitive cell. A point with * is interpolated, which is least sure for the lowest branches, and can make a real mode imaginary. At ζ = 0 the longitudinal modes have their shift for that direction. On a superlattice under 10 Å across, a low mode with * can be off by half or more, as one was in our test of HfVGe.", "The vibrations are calculated without spin–orbit coupling, which can shift them with such heavy atoms.", "The remaining notes are on the crystal's structure and ground state.", "Nearly all the compounds of Po from which the hull is built are copies of like elements' compounds, so a missing competing phase is likelier than usual.", "Without spin–orbit coupling, the gap in r²SCAN+rVV10 of a compound of Pb, Bi or Po can be far wider than the real one, as it is in PbTe and Bi₂Te₃.", "With spin–orbit coupling a gap in r²SCAN+rVV10 is usually too narrow, so it needn't be nearer the real one than the gap without."], "values": {"has_imaginary_modes": false, "highest_frequency_cm-1": 224, "optical_frequencies_at_gamma_cm-1": [65, 65, 74, 76, 76, 97, 146, 146, 213], "highest_longitudinal_frequency_at_gamma_cm-1": 224, "frequencies_at_zone_boundary_cm-1": {"M": [31, 36, 41, 70, 73, 85, 88, 90, 98, 136, 152, 207], "A": [32, 32, 44, 44, 61, 66, 85, 85, 96, 146, 146, 224], "L": [45, 46, 51, 60, 61, 77, 88, 88, 109, 137, 153, 202]}, "dispersion_cm-1": {"(ζ, 0, 0)": {"ζ = 0": [0, 0, 0, 65, 68, 74, 76, 76, 97, 145, 193, 213], "ζ = 1/8*": [16, 20, 33, 65, 66, 69, 77, 84, 96, 144, 192, 207], "ζ = 1/4*": [27, 36, 53, 62, 67, 68, 80, 90, 96, 141, 180, 203], "ζ = 3/8*": [30, 42, 44, 66, 69, 83, 83, 92, 98, 137, 160, 205], "ζ = 1/2": [31, 36, 41, 70, 73, 85, 88, 90, 98, 136, 152, 207]}, "(ζ, ζ, 0)": {"ζ = 0": [0, 0, 0, 65, 68, 74, 76, 76, 97, 145, 193, 213], "ζ = 1/6*": [34, 42, 50, 55, 69, 78, 78, 90, 96, 139, 188, 191], "ζ = 1/4*": [31, 48, 49, 59, 73, 86, 88, 89, 94, 143, 174, 184], "ζ = 1/3*": [24, 49, 49, 71, 71, 83, 91, 92, 92, 161, 168, 168], "ζ = 1/2": [31, 36, 41, 70, 73, 85, 88, 90, 98, 136, 152, 207]}, "(0, 0, ζ)": {"ζ = 0": [0, 0, 0, 65, 65, 76, 76, 85, 97, 145, 145, 224], "ζ = 1/8*": [9, 9, 18, 62, 62, 78, 78, 84, 97, 145, 145, 224], "ζ = 1/4*": [19, 19, 35, 56, 56, 81, 82, 82, 96, 146, 146, 224], "ζ = 3/8*": [27, 27, 49, 49, 51, 74, 84, 84, 96, 146, 146, 224], "ζ = 1/2": [32, 32, 44, 44, 61, 66, 85, 85, 96, 146, 146, 224]}}, "density_of_states": {"bin_width_cm-1": 20, "percent_of_modes": [1, 11, 17, 18, 25, 3, 3, 8, 5, 6, 3, 0]}, "mean_frequency_cm-1": 92, "mean_frequency_by_element_cm-1": {"Sc": 158, "Ag": 63, "Po": 74}, "debye_temperature_of_the_mean_frequency_K": 177, "widest_gap_cm-1": 27, "branch_groups": [{"branches": 9, "range_cm-1": [0, 109], "kinetic_energy_percent": {"Po": 63, "Ag": 33}}, {"branches": 3, "range_cm-1": [136, 224], "kinetic_energy_percent": {"Sc": 90, "Po": 10}}], "zero_point_energy_meV_per_atom": 17.2, "vibrational_free_energy_meV_per_atom": {"50 K": 15, "100 K": 6, "200 K": -27, "298 K": -73, "600 K": -256, "1000 K": -559}, "vibrational_entropy_J_per_K_mol_atoms": {"50 K": 10.9, "100 K": 23.6, "200 K": 39.3, "298 K": 49.0, "600 K": 66.2, "1000 K": 78.9}, "isochoric_heat_capacity_J_per_K_mol_atoms": {"50 K": 14.9, "100 K": 21.1, "200 K": 23.8, "298 K": 24.4, "600 K": 24.8, "1000 K": 24.9}, "isochoric_specific_heat_at_298_K_J_per_g_K": 0.171, "mean_on_site_force_constant_N_per_m": {"Sc": 71, "Ag": 29, "Po": 78}, "rms_displacement_along_one_axis_at_298_K_Å": {"Sc": 0.117, "Ag": 0.164, "Po": 0.108}, "rms_displacement_along_one_axis_at_0_K_Å": {"Sc": 0.053, "Ag": 0.054, "Po": 0.036}, "rms_displacement_by_axis_at_298_K_Å": {"Sc": {"c": 0.115, "perpendicular to c": 0.118}, "Ag": {"c": 0.172, "perpendicular to c": 0.159}, "Po": {"c": 0.108, "perpendicular to c": 0.108}}}, "structure": {"cell": {"a": 4.32, "c": 6.978}, "sites": [["Sc", "1a", 0, 0, 0], ["Ag", "1b", 0, 0, 0.5], ["Po", "2d", "1/3", "2/3", 0.2471]], "relaxed_in": "r²SCAN+rVV10", "starting_structure": "a calculated one, made by putting other elements into a structure from the Materials Project or the Crystallography Open Database, with its cell estimated from like compounds, by learned potentials and a fit to DFT's volumes"}, "ground_state": {"method": "r²SCAN+rVV10", "program": "dft", "energy_above_hull_meV_per_atom": 36, "magnetic_order": "none"}, "notes_on_the_results": {"notes": ["The zone's boundary is listed only where a wave doubles the cell. The softest mode there has 51% of its kinetic energy on Ag and 44% on Po, and moves the atoms mostly perpendicular to c. Ag moves furthest.", "The remaining notes are on the crystal's structure and ground state.", "Spin–orbit coupling takes the ground state's density of states at the Fermi level from 0.00 to 0.14 per eV per atom."]}, "run_times": {"this_property": ["r²SCAN+rVV10 single point (4 atoms, 576 k-points): 34 s on 4 vCPUs (Intel Xeon).", "r²SCAN+rVV10 single point, 18 runs: from 28 s (4 atoms, 576 k-points) to 2.7 min (8 atoms, 288 k-points) on 16 vCPUs, summing to 26 min.", "r²SCAN DFPT permittivity and Born charges with their ground state (4 atoms, 243 k-points, 2,048-point k-mesh for the field's response in a reduced basis, 6,912-point k-mesh for the sum of the electric susceptibility): 4.5 min on 16 vCPUs (Intel Xeon).", "phonopy, phonon spectrum and thermal properties from given force constants (4 atoms): 2 s on 4 vCPUs (AMD EPYC).", "phonopy, phonon density of states from given force constants (4 atoms): 1 s on 4 vCPUs (AMD EPYC).", "phonopy, phonon dispersion from given force constants (4 atoms): 2 s on 4 vCPUs (AMD EPYC).", "Together these used 8.2 vCPU-hours."]}}